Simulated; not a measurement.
{"formula": "IrPdZnIn", "space_group": "Pmmm", "property": "optical response and colour of a metal", "method": {"name": "r²SCAN", "program": "dft", "known_error": "In our tests on 21 metals, its reflectance near 633 nm missed the measured one by 4 percentage points in the median, but by 19 to 28 in copper, TiN and AuAl₂, and in an earlier test by 38 in VN."}, "notes": ["The spectrum is that of independent particles, without local fields or spin–orbit coupling. The free electrons' damping isn't calculated, but taken as 0.1 eV. The transitions between bands are smeared by 0.1 eV, and their lifetimes, which would smooth peaks and dips, are left out.", "A reflectance is a flat surface's at normal incidence, and the colour is that of its mirror reflection in daylight. They and ε are means over polarisations. The film is free-standing and has that mean ε, and the sunlight is AM1.5G. The sphere is far smaller than the wavelength, and a value for a range is a mean over photon energy.", "The lowest plasmon is taken as the first energy at which ε₁ rises through zero with an ε₂ under 2, or under 5 if that zero is sharp. The strongest peak of energy loss can lie far higher. Over 8 eV ε₁ often grazes zero, so the plasmon can be many eV wide, and another zero could have counted. Its energy hasn't been tested against measurement."], "caution": "The crystal's structure or ground state is in some doubt; see the notes after the results.", "structure": {"cell": {"a": 3.478, "b": 4.2, "c": 4.226}, "sites": [["Ir", "1a", 0, 0, 0], ["Pd", "1g", 0, 0.5, 0.5], ["Zn", "1f", 0.5, 0.5, 0], ["In", "1d", 0.5, 0, 0.5]], "relaxed_in": "r²SCAN", "starting_structure": "a calculated one from the Alexandria database"}, "values": {"unscreened_plasma_energy_of_free_electrons_eV": 5.25, "least_unscreened_plasma_energy_over_polarisations_eV": 4.51, "polarisation_of_plasmon_and_onset": "along a", "lowest_plasmon_eV": 13.2, "interband_onset_eV": null, "reflectance_percent": {"450 nm": 49, "550 nm": 54, "633 nm": 57, "650 nm": 57}, "permittivity_at_633_nm": {"ε1": -3.4, "ε2": 19}, "interband_ε2": {"0.5 eV": 46, "0.75 eV": 27, "1 eV": 18, "1.25 eV": 20, "1.5 eV": 22, "2 eV": 18, "3 eV": 11, "5 eV": 6.5}, "plasmonic_quality_−ε1/ε2_at_633_nm": 0.18, "colour_CIELAB": {"L*": 78, "a*": 0, "b*": 5, "C*": 5}, "sunlight_absorbed_by_an_opaque_piece_percent": 41, "daylight_through_a_10_nm_film_percent": 27, "width_of_hyperbolic_range_eV": 0.0, "absorption_of_a_small_sphere_in_water_um2_per_um3": {"400 to 700 nm": 18, "700 to 1350 nm": 6.2}, "mean_interband_ε2_from_800_to_2500_nm": 24}, "ground_state": {"method": "r²SCAN", "program": "dft", "energy_above_hull_meV_per_atom": 66, "magnetic_order": "none"}, "notes_on_the_results": {"notes": ["The free electrons' plasma energy is 5.25 eV (6.4 along a, 4.5 along b and 4.7 along c). The plasmon is given for light polarised along a, where the crystal conducts best. That polarisation's ε₁ first rises through zero at 4.35 eV, but with an ε₂ of 6.5 that is too damped to count as a plasmon. The lowest zero that is sharp, or has little loss, is the plasmon at 13.20 eV.", "Up to 8 eV, the mean ε₂ of the transitions between bands has a local peak of 8.4 at 5.9 eV. For light polarised along a, the ε₂ of the transitions between bands is already over 1 at 0.3 eV, the lowest energy that is looked at, so no onset is given. A clear window, in which it stays under 1 just above the plasmon, is looked for only where the plasmon lies under 5 eV.", "At 633 nm, depending on the polarisation, it reflects 59% along a, 56% along b and 55% along c, a contrast of 4 points.", "The absorption of a small sphere of it in water has no strong, clear peak between 0.5 and 5 eV, but rises to 49 μm² per μm³ by 5 eV. The sphere's plasmon needs ε₁ near −3.5 and a small ε₂.", "From 2.65 eV to 4.35 eV, ε₁ is negative for one polarisation and positive for another, and that is the widest of several such stretches. But to count as hyperbolic it has to be larger in size than ε₂ in both, and no such range is 0.05 eV wide. Within that stretch it comes nearest at 3.99 eV, where ε is −1.3 + 6.5i along a, 0.41 + 7.8i along b and 1.4 + 7.1i along c.", "The remaining notes are on the crystal's structure and ground state.", "Started from a learned potential's guess instead, DFT relaxes the crystal into another form, with space group Pmmm and 15.46 Å³ per atom, which is 11 meV per atom lower, and which the energy above the hull doesn't count."]}, "run_times": {"this_property": ["r²SCAN single point with independent-particle optics (4 atoms, 960 k-points, 480-point k-mesh for the optics, 62 bands, k·p interpolation between the k-points): 79 s on 4 vCPUs (Intel Xeon)."]}}